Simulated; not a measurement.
{"formula": "Y3NiPt8", "space_group": "Cm", "property": "altermagnetism and spin splitting", "method": {"name": "r²SCAN", "program": "dft", "known_error": "Its classing of a given order agreed with a second analysis for all 137 antiferromagnets in our tests, so it is as sure as the calculated order and structure."}, "notes": ["These values belong to the calculated collinear order, which may well not be the real one, and another order would have others.", "The values leave out spin–orbit coupling.", "The remaining notes are on the crystal's structure and ground state.", "r²SCAN can give a metal moments that are too large, or that the real one lacks, and can choose the wrong order."], "caution": "The crystal's structure or ground state is in some doubt; see the notes after the results.", "values": {"is_altermagnet": false, "largest_spin_moment_within_a_sphere_μB": 0.84}, "structure": {"cell": {"a": 9.355, "b": 5.323, "c": 9.233, "beta": 109.03}, "sites": [["Y", "2a", 0, 0, 0], ["Y", "2a", 0.1239, 0, 0.3931], ["Y", "2a", 0.5018, 0, 0.5658], ["Ni", "2a", 0.6855, 0, 0.9459], ["Pt", "2a", 0.0473, 0, 0.7075], ["Pt", "2a", 0.2972, 0, 0.9583], ["Pt", "2a", 0.5708, 0, 0.1846], ["Pt", "2a", 0.7977, 0, 0.4577], ["Pt", "4b", 0.2941, 0.2499, 0.7095], ["Pt", "4b", 0.3309, 0.2494, 0.2197]], "relaxed_in": "r²SCAN", "starting_structure": "a calculated one from the Alexandria database"}, "ground_state": {"method": "r²SCAN", "program": "dft", "energy_above_hull_meV_per_atom": 86, "magnetic_order": "antiferromagnetic", "kind_of_order_is_decided_in_this_method": false}, "notes_on_the_results": {"notes": ["In the calculated order, spins are parallel out to 5.32 Å, and opposed in all of the Ni–Ni pairs at 5.38 Å. The real crystal's pattern can be another.", "It isn't an altermagnet, since a translation takes one spin's atoms to the other's, which makes the two spins' bands the same at every k-point. None of the orders that were searched is one.", "The remaining notes are on the crystal's structure and ground state.", "The crystal's relaxation began in space group R3m with 12 atoms in the primitive cell, and didn't keep that symmetry.", "The magnetic order is undecided, since the lowest states are too close to rank with confidence."]}}